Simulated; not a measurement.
{"formula": "La3Al5O12", "space_group": "Ia-3d", "property": "lattice thermal conductivity", "of": {"temperature_K": 300}, "method": {"name": "the phonons' Boltzmann equation with three-phonon, four-phonon and isotope scattering, and wave-like tunnelling between branches, on forces from r²SCAN", "program": "The DFT code, phono3py 4.13 and FourPhonon 1.3, with our own scripts for the force constants", "known_error": "In our test of r²SCAN near 300 K on 44 crystals that are bonded in three dimensions, it lay typically 13% above single crystals' measured values and 50% above polycrystals', and one in ten was off by a factor of 2."}, "notes": ["The crystal is taken as perfectly ordered, and any mixing of its elements on one kind of site, as in a solid solution, would usually lower the conductivity, and greatly if their masses differ widely.", "The conductivity is a mean over directions, for the perfect lattice as it is at 0 K, whether or not that survives to this temperature.", "The force constants were fitted to the forces in 18 randomly displaced supercells, with Born charges found by perturbation theory with r²SCAN.", "The strongest bonds set the cubic forces' share, which says little of a loosely held atom.", "The carriers' medians are weighted by the heat that each mode carries, and that of the free path needn't be the product of the other two. These medians follow whichever modes still carry the heat, so more scattering can raise them.", "Branches are counted from the lowest at each wavevector.", "The phonons' mesh has 125 wavevectors, and a listed mode's share of the heat is that of all its equivalent wavevectors together. The modes nearest Γ also stand for the longer waves that the mesh misses, so their shares, and those of the lowest frequencies, depend on the mesh.", "Tunnelling between branches is in the conductivity, and is left out of the shares of the heat and of the medians.", "The grains' walls are taken to scatter every phonon.", "Wavevectors q are in the reciprocal axes of the conventional cell.", "The remaining notes are on the crystal's structure and ground state.", "The gap in r²SCAN is typically 20 to 30% too narrow, by our tests."], "structure": {"cell": {"a": 12.4}, "sites": [["La", "24c", 0.125, 0, 0.25], ["Al", "16a", 0, 0, 0], ["Al", "24d", 0.375, 0, 0.25], ["O", "96h", 0.0343, 0.0447, 0.6471]], "relaxed_in": "r²SCAN", "starting_structure": "a calculated one from the Materials Project"}, "values": {"conductivity_W_per_m_K": 8.0, "isotopically_pure_conductivity_W_per_m_K": 8.1, "conductivity_in_100_nm_grains_W_per_m_K": 3.7, "frequency_below_which_heat_is_carried_in_100_nm_grains_cm-1": {"50%": 65, "90%": 290}, "percent_of_heat_by_the_lowest_three_branches_in_100_nm_grains": 60, "lattice_thermal_diffusivity_mm2_per_s": 3.2, "isochoric_heat_capacity_MJ_per_m3_K": 2.52, "heat_carriers": {"median_free_path_nm": 220, "median_speed_km_per_s": 3.8, "median_lifetime_ps": 36, "percent_of_heat_capacity_that_carries_half_the_heat": 0.16}, "frequency_below_which_heat_is_carried_cm-1": {"50%": 55, "90%": 144}, "percent_of_heat_by_frequency_cm-1": {"0 to 50": 40, "50 to 75": 40, "75 to 100": 5, "100 to 125": 3, "125 to 150": 2, "150 to 175": 3, "175 to 200": 1, "200 to 225": 1, "225 to 250": 1, "over 250": 5}, "percent_of_heat_by_branch": {"1": 40, "2": 21, "3": 23, "4": 1, "5": 0, "6": 0, "7 to 240": 15}, "modes_that_carry_the_most_heat": [{"branch": 1, "at": "q = (1/5, 1/5, 0)", "equivalent_wavevectors": 12, "frequency_cm-1": 31, "speed_km_per_s": 3.9, "lifetime_ps": 140, "percent_of_heat": 23.8}, {"branch": 3, "at": "q = (1/5, 1/5, 0)", "equivalent_wavevectors": 12, "frequency_cm-1": 56, "speed_km_per_s": 7.0, "lifetime_ps": 40, "percent_of_heat": 20.3}, {"branch": 2, "at": "q = (1/5, 1/5, 0)", "equivalent_wavevectors": 12, "frequency_cm-1": 33, "speed_km_per_s": 4.3, "lifetime_ps": 43, "percent_of_heat": 8.2}, {"branch": 1, "at": "q = (2/5, 1/5, 1/5)", "equivalent_wavevectors": 24, "frequency_cm-1": 53, "speed_km_per_s": 3.6, "lifetime_ps": 27, "percent_of_heat": 5.4}, {"branch": 2, "at": "q = (2/5, 1/5, 1/5)", "equivalent_wavevectors": 24, "frequency_cm-1": 55, "speed_km_per_s": 3.7, "lifetime_ps": 20, "percent_of_heat": 4.4}, {"branch": 1, "at": "q = (2/5, 0, 0)", "equivalent_wavevectors": 6, "frequency_cm-1": 43, "speed_km_per_s": 3.7, "lifetime_ps": 68, "percent_of_heat": 4.1}, {"branch": 2, "at": "q = (2/5, 0, 0)", "equivalent_wavevectors": 6, "frequency_cm-1": 43, "speed_km_per_s": 3.7, "lifetime_ps": 68, "percent_of_heat": 4.1}, {"branch": 1, "at": "q = (3/5, 1/5, 0)", "equivalent_wavevectors": 24, "frequency_cm-1": 64, "speed_km_per_s": 3.0, "lifetime_ps": 24, "percent_of_heat": 3.1}], "heat_capacity_weighted_anharmonic_linewidth_percent_of_frequency": 1.4, "cubic_forces_at_classical_thermal_displacements_percent_of_harmonic": 13, "four_phonon_percent_of_heat_carrying_phonons_scattering": 3, "tunnelling_percent_of_conductivity": 12}, "ground_state": {"method": "r²SCAN", "program": "dft", "energy_above_hull_meV_per_atom": 70, "magnetic_order": "none"}, "notes_on_the_results": {"notes": ["The conductivity would be 3% higher without four-phonon scattering, and unchanged in the relaxation-time approximation.", "Our own correction for the longest sound waves, which phono3py's mesh samples poorly, gives 22% of the conductivity.", "Tunnelling isn't calculated again for the mean values without four-phonon scattering, with one isotope of each element and in grains, but is held at 0.96 W/(m K).", "By the fitted force constants, the lowest optical mode at Γ is 91 cm⁻¹, with 90% of its kinetic energy on La; and the lowest mode of the waves that double the cell, at N, is 70 cm⁻¹, moving the atoms mostly across the wavevector, with 73% of its kinetic energy on La, 16% on O and 11% on Al.", "A separate calculation of its harmonic spectrum, by frozen waves, found no imaginary mode at its own wavevectors."]}, "run_times": {"this_property": ["Drawing of randomly displaced supercells: 6 s on 4 vCPUs (AMD EPYC).", "r²SCAN single point, 22 runs: from 36 s (320 atoms, 1 k-point) to 2.2 min (400 atoms, 2 k-points) on 16 vCPUs, summing to 25 min.", "r²SCAN DFPT permittivity and Born charges with their ground state (80 atoms, 3×3×3 k-mesh, further k-points of its own for the field's response): 72 s on 16 vCPUs (AMD EPYC).", "phono3py and FourPhonon, phonon Boltzmann transport with three-phonon scattering and randomly sampled four-phonon processes, after a fit of force constants to given forces (80 atoms, 125 three-phonon q-points): 16 min on 16 vCPUs (AMD EPYC).", "Together these used 11 vCPU-hours."]}}